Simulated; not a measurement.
{"formula": "Sc5SnBi4", "space_group": "I4/m", "property": "relaxed structure and formation energy", "method": {"name": "r²SCAN+rVV10", "program": "dft"}, "notes": ["A learned potential took the relaxation's first steps, and DFT finished it. No distortion of lower symmetry was looked for, except any that an order of spins or orbitals brings, so the crystal may be unstable against one.", "The values with spin–orbit coupling rest on a further run, with no atom moved. All the others leave it out.", "The hull is built from a list of measured and predicted phases of these elements, in the same method. Most of those were relaxed by a learned potential and then loosely by DFT, which in a few left the potential's cell as it was.", "In our tests the cohesive energies of 22 transition metals missed by 0.4 eV per atom on average, and a compound carries its elements' errors in proportion.", "Without spin–orbit coupling, which lowers free atoms of Tl, Pb, Bi and Po, the cohesive energy is too high.", "The states at the Fermi level are averaged over about 0.1 eV.", "A label such as Sc1 counts that element's sites, in the structure's order.", "The formation energy is relative to hcp Sc (ferromagnetic in r²SCAN+rVV10, unlike the real metal; the moments lower that metal by about 40 meV per Sc atom), grey Sn and rhombohedral Bi.", "Our list of phases has no other structure of this formula, so none was compared."], "values": {"formation_energy_eV_per_atom": -0.784, "energy_above_hull_meV_per_atom": 54, "cohesive_energy_eV_per_atom": 4.26, "band_gap_eV": 0.0, "states_at_fermi_level_per_eV_per_atom": 0.25, "unenhanced_sommerfeld_coefficient_mJ_per_K2_per_mol_of_atoms": 0.59, "density_g_per_cm3": 7.39, "volume_Å3_per_atom": 26.49, "magnetic_order": "none", "formation_energy_with_spin_orbit_eV_per_atom": -0.778, "band_gap_with_spin_orbit_eV": 0.0, "states_at_fermi_level_with_spin_orbit_per_eV_per_atom": 0.24, "dimensions_of_bonding": 3, "is_polar": false, "nearest_neighbours_Å": {"Sc–Sn": 2.93, "Sc–Bi": 2.98}, "neighbours": {"Sc1": "4 Bi at 2.98 Å and 2 Sn at 2.98 Å", "Sc2": "1 Sn at 2.93 Å and 5 Bi (2 at 2.98, 2 at 2.99 and 1 at 3.01 Å)", "Sn": "6 Sc (4 at 2.93 and 2 at 2.98 Å) [octahedron]", "Bi": "6 Sc (3 at 2.98, 2 at 2.99 and 1 at 3.01 Å) [octahedron]"}, "lowest_mixture_of_other_formulas": [{"formula": "ScBi", "space_group": "P6_3/mmc", "share_of_atoms": 0.8, "formation_energy_eV_per_atom": -0.864, "structure_is_from": "our own calculations"}, {"formula": "ScSn", "space_group": "I4_1/amd", "share_of_atoms": 0.2, "formation_energy_eV_per_atom": -0.739, "structure_is_by_analogy": true}], "energy_above_that_mixture_meV_per_atom": 54}, "structure": {"cell": {"a": 9.426, "c": 5.963}, "sites": [["Sc", "2a", 0, 0, 0], ["Sc", "8h", 0.205, 0.4009, 0], ["Sn", "2b", 0, 0, 0.5], ["Bi", "8h", 0.098, 0.6993, 0]], "relaxed_in": "r²SCAN+rVV10", "before_relaxation": {"source": "a calculated one from the Alexandria database", "space_group": "I4/m", "cell": {"a": 9.496, "c": 6.004}, "sites": [["Sc", "2a", 0, 0, 0], ["Sc", "8h", 0.2057, 0.4007, 0], ["Sn", "2b", 0, 0, 0.5], ["Bi", "8h", 0.0976, 0.699, 0]]}}, "notes_on_the_results": {"notes": ["No lower state came from starting with parallel spins."], "on_the_method": {"known_error": "On compounds with a large volume per atom in our tests, it missed measured formation enthalpies by 0.06 eV per atom and volumes by 1.7% on average. Its competing phases and elements may have used any of our builds. Put on one zero, their energies agreed within 0.13 meV per atom in nine of ten, but about one magnetic run in fifty ended in another state."}}, "run_times": {"relaxation_and_ground_state": ["The learned potential PET-MAD, first guess at the structure, which DFT may not use (10 atoms): 10 s on 4 vCPUs (AMD EPYC).", "r²SCAN+rVV10 single point, 2 runs (10 atoms): 10 s (160 k-points, light settings) and 11 s (32 k-points, spin-polarised) on 4 vCPUs (AMD EPYC).", "r²SCAN+rVV10 single point, 3 runs (10 atoms): from 7 s (160 k-points, spin-polarised, light settings) to 9 s (320 k-points) on 16 vCPUs (AMD EPYC), summing to 24 s.", "r²SCAN+rVV10 relaxation (10 atoms, 160 k-points, 5 steps): 13 s on 16 vCPUs (AMD EPYC).", "r²SCAN+rVV10 single point with band energies (10 atoms, 180 k-points, bands at 112 k-points): 10 s on 16 vCPUs (AMD EPYC).", "r²SCAN+rVV10 single point with density of states (10 atoms, 81 k-points, 648-point k-mesh for the density of states): 10 s on 16 vCPUs (AMD EPYC).", "r²SCAN+rVV10+SOC single point with density of states (10 atoms, 81 k-points, 648-point k-mesh for the density of states): 25 s on 16 vCPUs (AMD EPYC).", "Together these used 24 vCPU-minutes."]}}